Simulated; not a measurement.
{"formula": "Ca3P4", "space_group": "Fdd2", "property": "Seebeck coefficient against doping and temperature", "of": {"carriers": "holes"}, "method": {"name": "Boltzmann equation at a constant relaxation time, on HSE06's bands with spin–orbit coupling, as our own script fitted them to its levels and r²SCAN's", "program": "The DFT code and BoltzTraP2 26.3.1", "known_error": "In our only tests with gaps over 1 eV in r²SCAN, on three oxides and TiCoSb, whose gaps reach 2.2 eV, it fell short of all 14 measured coefficients, typically by a third. Our checks add no k-points between the lines that a note describes, so a value can occasionally be off by several times what they show, above all where many bands cross near an edge, as in a supercell."}, "notes": ["Each mass is that of one parabolic band with as many holes and the same conductivity or Seebeck coefficient.", "The values without an axis are for grains of all orientations side by side.", "While one sign of carrier conducts, the coefficient depends on how the relaxation time changes with energy, and not on its length. The second set of values has scattering in proportion to the density of states, which in doped crystals missed measurements by more, nearly always falling short, and sometimes had the wrong sign.", "The highest power factor is sought among the dopings of 10¹⁷ to 10²¹ per cm³ that give the coefficient the carriers' own sign, and leave the Fermi level within 0.5 eV of the gap.", "Doping only moves the Fermi level in the static crystal's bands, which is crude at 10²¹ per cm³. Phonon drag and polarons are left out, and whether the crystal can be so doped or so heated isn't calculated."], "values": {"net_doping_per_cm3": [1e+18, 1e+19, 1e+20, 1e+21], "seebeck_coefficient_microvolt_per_K": {"300 K": [657, 459, 263, 79], "600 K": [722, 523, 325, 132], "900 K": [753, 562, 364, 171]}, "seebeck_coefficient_with_scattering_by_density_of_states_microvolt_per_K": {"300 K": [614, 417, 229, 79], "600 K": [702, 504, 307, 118], "900 K": [720, 540, 342, 146]}, "seebeck_coefficient_by_axis_microvolt_per_K": {"a": {"300 K": [658, 461, 268, 91], "600 K": [742, 544, 347, 160], "900 K": [784, 590, 392, 199]}, "b": {"300 K": [641, 442, 247, 71], "600 K": [711, 512, 315, 127], "900 K": [734, 551, 354, 160]}, "c": {"300 K": [664, 466, 270, 76], "600 K": [717, 518, 320, 120], "900 K": [744, 552, 354, 157]}}, "conductivity_over_relaxation_time_1e18_per_ohm_m_s": {"300 K": [0.017, 0.17, 1.7, 14], "600 K": [0.015, 0.15, 1.4, 13], "900 K": [0.013, 0.13, 1.3, 12]}, "conductivity_over_relaxation_time_by_axis_1e18_per_ohm_m_s": {"a": {"300 K": [0.012, 0.12, 1.1, 11], "600 K": [0.011, 0.11, 1.1, 11], "900 K": [0.011, 0.11, 1.1, 11]}, "b": {"300 K": [0.013, 0.13, 1.3, 9.2], "600 K": [0.01, 0.1, 0.98, 8.4], "900 K": [0.0086, 0.085, 0.84, 7.5]}, "c": {"300 K": [0.026, 0.26, 2.6, 24], "600 K": [0.023, 0.23, 2.3, 20], "900 K": [0.02, 0.2, 1.9, 17]}}, "undoped_seebeck_coefficient_microvolt_per_K": {"900 K": -446}, "undoped_seebeck_coefficient_with_scattering_by_density_of_states_microvolt_per_K": {"900 K": -677}, "undoped_seebeck_coefficient_by_axis_microvolt_per_K": {"a": {"900 K": null}, "b": {"900 K": -679}, "c": {"900 K": -387}}, "undoped_conductivity_over_relaxation_time_1e18_per_ohm_m_s": {"900 K": 0.0018}, "undoped_conductivity_over_relaxation_time_by_axis_1e18_per_ohm_m_s": {"a": {"900 K": 0.00092}, "b": {"900 K": 0.0021}, "c": {"900 K": 0.0025}}, "undoped_carriers_of_each_sign_per_cm3": {"900 K": 3.7e+16}, "fermi_level_below_the_valence_band_top_eV": {"300 K": [-0.13, -0.07, -0.01, 0.09], "600 K": [-0.32, -0.2, -0.08, 0.07], "900 K": [-0.52, -0.35, -0.16, 0.04]}, "conductivity_mass_in_electron_masses": {"300 K": [1.6, 1.7, 1.7, 1.9], "600 K": [1.9, 1.9, 2.0, 2.2], "900 K": [2.2, 2.2, 2.2, 2.4]}, "seebeck_mass_in_electron_masses": {"300 K": [3.5, 3.5, 3.5, 2.7], "600 K": [2.9, 2.9, 2.9, 2.6], "900 K": [2.6, 2.6, 2.6, 2.5]}, "highest_power_factor_over_relaxation_time_1e10_W_per_m_K2_s": {"300 K": 15, "600 K": 25, "900 K": 35}, "doping_at_that_power_factor_per_cm3": {"300 K": 3e+20, "600 K": 6e+20, "900 K": 1e+21}, "seebeck_coefficient_at_that_power_factor_microvolt_per_K": {"300 K": 169, "600 K": 179, "900 K": 174}, "gap_of_these_bands_eV": 1.47}, "structure": {"cell": {"a": 13.7, "b": 16.463, "c": 5.55}, "sites": [["Ca", "8a", 0, 0, 0], ["Ca", "16b", 0, 0.168, 0.481], ["P", "16b", 0.0833, 0.4991, -0.0003], ["P", "16b", 0.088, 0.3283, 0.4908]], "relaxed_in": "r²SCAN", "starting_structure": "a guess, made by putting other elements into another crystal's structure, and relaxing or resizing it with learned potentials"}, "ground_state": {"method": "r²SCAN", "program": "dft", "energy_above_hull_meV_per_atom": 25, "magnetic_order": "none"}, "notes_on_the_results": {"notes": ["The bands are r²SCAN's, corrected by a fit to HSE06's own levels at 44 k-points. Near the edges the fit misses a point that is left out of it by about 6 meV, on average.", "The bands have a gap of 1.47 eV, against a gap of 1.09 eV in r²SCAN with spin–orbit coupling.", "Within 0.3 eV of their top, the valence bands have maxima at a point near k = (0.01, 0.01, 0.49) (2 valleys) and at a point near k = (0, 0, 0.5) (2 valleys, 0.27 eV lower). Here k is in the reciprocal axes of the conventional cell. Valleys with a barrier of under 15 meV between them count as one. Where two bands cross, the interpolation can make the crossing look like a valley.", "The sums count the calculated bands' states within 1.2 eV of the band edges, with BoltzTraP2's limit on the Fermi function's argument (fd._FD_XMAX) set to 60. For the second set, our script finds the mean squared velocity at each energy in bins of 0.005 meV, on up to eight randomly shifted k-meshes.", "BoltzTraP2 interpolated the bands from 1,136 k-points that symmetry leaves distinct, and misses further points near the edges by about 1 meV. The crystal's lattice planes lie up to 8.2 Å apart, so each k-point near a band edge was put on a line of 16 across the zone, at right angles to those planes. As a check, the sums were repeated with lines of half as many, and with a Fourier series that is smoother from one line to the next, each time with other random shifts. That changes the given tables of Seebeck coefficients and conductivities by 2% or less, with a coefficient's size taken as at least 86 μV/K and at most 500. Any that it changes by over 5%, or doesn't give, is null, as is an axis's coefficient wherever its conductivity is. So is any mass or power factor that rests on one, or itself changes by over 10%, or whose best doping isn't settled.", "At 900 K and light doping, the undoped crystal's own electrons and holes shrink the second set's values. Those values then hang on the gap.", "The undoped values hang on the gap, and the coefficient above all on the assumption that electrons and holes have the same relaxation time. At 900 K they hold only for a perfect crystal, since a real one's defects can outnumber so few carriers. At 300 and 600 K so few carriers cross the gap that they aren't given.", "The remaining notes are on the crystal's structure and ground state.", "At its size, the gap in r²SCAN is typically 20 to 40% too narrow, by our tests, and can be under half the real one."]}, "run_times": {"this_property": ["r²SCAN+SOC single point with band energies, 10 runs (14 atoms, 32 k-points): from 6 s (bands at 4 k-points) to 51 s (bands at 37 k-points) on 16 vCPUs, summing to 4.0 min.", "Gaussian-process model of a hybrid's correction to the bands, 3 runs: 2 to 4 s each on 4 vCPUs (AMD EPYC), summing to 9 s.", "HSE06+SOC single point with band energies, 2 runs (14 atoms, 12 k-points, light settings): 2.5 min (bands at 17 k-points) and 7.1 min (bands at 21 k-points) on 16 vCPUs.", "r²SCAN+SOC single point with band energies, 6 runs (14 atoms, 32 k-points): from 2.4 min (bands at 127 k-points) to 4.9 min (bands at 126 k-points) on 16 vCPUs (Intel Xeon), summing to 20 min.", "BoltzTraP2, band interpolation and Boltzmann transport, 3 runs (14 atoms, 20 bands): from 43 s to 61 s (both of those: 1,136 irreducible k-points) on 4 vCPUs (AMD EPYC), summing to 2.6 min.", "BoltzTraP2, band interpolation and search for valleys (14 atoms, 20 bands, 385 irreducible k-points): 16 s on 4 vCPUs (AMD EPYC).", "Together these used 9.2 vCPU-hours."]}}